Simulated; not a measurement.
{"formula": "KBaNpS4", "space_group": "I4mm", "property": "Mössbauer parameters", "of": {"nucleus": "237Np"}, "method": {"name": "r²SCAN+rVV10", "program": "dft", "known_error": "In our tests its isomer shifts missed 6 measured ones by 6 mm/s on average, of a range of 92."}, "notes": ["The parameters are for atoms at rest. They are calculated with harder PAW data than usual. Velocities are for the γ ray of 59.54 keV. The coupling is eQVzz, for the ground level's tabulated quadrupole moment Q of +3886 mb (Stone, IAEA, INDC(NDS)-0833, 2021).", "The isomer shift is against NpAl₂, from the density at the nucleus by a straight line that is fitted to the measured shifts of 6 sites. So few sites, of which only one is in a metal, make the known error itself unsure. The one of Np(VI) was missed by 16 mm/s when it was left out of the fit. We haven't compared this nucleus's calculated couplings with measured ones.", "Spin–orbit coupling is left out, which can move the gradients at and beside Np. In our tests it moved some heavy elements' by next to nothing, and Bi's in Bi₂Se₃ by over half.", "The gradients are those of the magnetic state, whose order, uneven filling of the orbitals or slight distortion can give a site a gradient or an asymmetry that the structure's symmetry forbids.", "The remaining notes are on the crystal's structure and ground state.", "A partly filled 5f shell has several states in r²SCAN, and a calculation can end in one that is up to 0.1 eV per atom above the lowest, with another gap and another ranking of the magnetic orders.", "The ground state's moments on neptunium are the spins alone, without the orbital moments that spin–orbit coupling brings. The real moments on neptunium, and their order, may be quite different, or they may vanish.", "r²SCAN puts the filled 5f levels of neptunium too high and the empty ones too low, so the real gap may be much wider than r²SCAN's.", "The ground state's two gaps alone don't show whether spin–orbit coupling has inverted the bands.", "With spin–orbit coupling a gap in r²SCAN+rVV10 is usually too narrow, unless the bands are inverted, so it needn't be nearer the real one than the gap without.", "r²SCAN+rVV10 can choose the wrong magnetic order, or give one to a crystal that really has none."], "caution": "The crystal's structure or ground state is in some doubt; see the notes after the results.", "values": {"sites": {"Np": {"isomer_shift_mm_per_s": -23, "quadrupole_coupling_mm_per_s": null}}}, "structure": {"cell": {"a": 5.185, "c": 15.522}, "sites": [["K", "2a", 0, 0, 0], ["Ba", "2a", 0, 0, 0.276], ["Np", "2a", 0, 0, 0.6364], ["S", "2a", 0, 0, 0.476], ["S", "2a", 0, 0, 0.8], ["S", "4b", 0, 0.5, 0.1435]], "relaxed_in": "r²SCAN+rVV10", "starting_structure": "a calculated one from the Alexandria database"}, "ground_state": {"method": "r²SCAN+rVV10", "program": "dft", "energy_above_hull_meV_per_atom": 112, "magnetic_order": "antiferromagnetic", "kind_of_order_is_decided_in_this_method": false}, "notes_on_the_results": {"notes": ["At Np the calculation gives a quadrupole coupling eQVzz of +14.12 mm/s, from Vzz = +7.22 at 40° to its shortest bond (to S) and η = 0.42, with Vzz in 10²¹ V/m².", "No quadrupole coupling is given as a value, since the f shell may be partly filled, and this calculation can't be relied on for which of its orbitals are filled.", "No hyperfine field is given, since at Np it usually comes mostly from the 5f electrons' orbital moment, which needs spin–orbit coupling.", "The remaining notes are on the crystal's structure and ground state.", "The magnetic order is undecided, since the states that were compared may fill their orbitals differently.", "In its magnetic order, a distortion strains the crystal by up to 0.5% and shifts atoms by up to 0.02 Å, which is averaged out in the structure that is given."]}, "run_times": {"this_property": ["r²SCAN+rVV10 single point with electric field gradients (14 atoms, 108 k-points, spin-polarised, 800 eV cutoff): 4.9 min on 16 vCPUs (AMD EPYC)."]}}